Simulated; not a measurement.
{"formula": "Y2NiAuC", "space_group": "P4/mmm", "property": "electric field gradients and quadrupole couplings", "method": {"name": "r²SCAN", "program": "our DFT code", "known_error": "These runs use's own PAW data, which differ from the ground state's."}, "notes": ["The gradients are for atoms at rest. Vzz is the tensor's principal value of largest size. A coupling is the size of eQVzz/h, for the isotope's tabulated quadrupole moment Q (Stone, IAEA, INDC(NDS)-0833, 2021).", "Spin–orbit coupling is left out, which can move the gradients at and beside Au. In our tests it moved some heavy elements' by next to nothing, and Bi's in Bi₂Se₃ by over half."], "caution": "Some of these results are doubtful; see the notes after them.", "structure": {"cell": {"a": 4.995, "c": 3.651}, "sites": [["Y", "2e", 0, 0.5, 0.5], ["Ni", "1a", 0, 0, 0], ["Au", "1c", 0.5, 0.5, 0], ["C", "1b", 0, 0, 0.5]], "relaxed_in": "r²SCAN", "starting_structure": "a calculated one from the Alexandria database"}, "values": {"sites": {"Y": {"Vzz_1e21_V_per_m2": -14.7, "asymmetry": 0.03}, "Ni": {"Vzz_1e21_V_per_m2": -5.53, "asymmetry": 0.0, "isotope": "61Ni", "quadrupole_coupling_size_MHz": 21.7, "highest_NQR_line_MHz": 10.8}, "Au": {"Vzz_1e21_V_per_m2": -6.4, "asymmetry": 0.0, "Vzz_axis": "along c", "isotope": "197Au", "quadrupole_coupling_size_MHz": 84.7, "highest_NQR_line_MHz": 42.3}, "C": {"Vzz_1e21_V_per_m2": -2.08, "asymmetry": 0.0}}}, "ground_state": {"method": "r²SCAN", "program": "our DFT code", "energy_above_hull_meV_per_atom": 42, "magnetic_order": "none"}, "notes_on_the_results": {"notes": ["By Löwdin's projections in our DFT code, Au's d orbitals hold 9.62 electrons, and dxy + dx²−y² − (dxz + dyz)/2 − dz² is +0.03, with z along the axis of Vzz. These counts move charge from anions to cations, so they compare only between sites with like neighbours, and to about 0.03 electron. A positive imbalance makes Vzz more positive, but uneven p orbitals, which aren't counted, often outweigh it.", "The gradient at Au is less sure than the known error says. Those of linear gold(I) were 11 to 38% too small, and those of square-planar gold(III) up to 1.9 mm/s off, most of all where the measured one is near zero.", "The gradient at Ni is less sure than the known error says. In our repeats of gradients over 0.3 × 10²¹ V/m² that passed our other checks, our DFT code's and VASP's sizes differed by over a quarter at 17 of 48 sites of Ni, against 4% of the sites of most other elements.", "At Y, Ni and C, a coarser mesh of k-points may change the gradient by up to a quarter, or by 0.04 × 10²¹ V/m² where it is small."]}, "run_times": {"this_property": ["Our DFT code, r²SCAN single point with electric field gradients (5 atoms, 4,312 k-points): 72 s on 4 vCPUs (Intel Xeon).", "Our DFT code, r²SCAN single point with electric field gradients on a coarser k-mesh as a check (5 atoms, 1,944 k-points): 38 s on 4 vCPUs (Intel Xeon).", "Our DFT code, r²SCAN single point (5 atoms, 900 k-points): 16 s on 4 vCPUs (AMD EPYC).", "Together these used 8.4 vCPU-minutes."]}}